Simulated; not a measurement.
{"formula": "LaAuO", "space_group": "P4/nmm", "property": "elastic stiffness", "method": {"name": "r²SCAN, from the stresses under strains of about 1% with the atoms relaxed, at 0 K", "program": "dft", "known_error": "In our tests of r²SCAN on semiconductors and insulators without moments, the bulk modulus was typically 6% from the measured one (167 crystals), and the shear modulus 4%, mostly too high (57). The strained cells have tetrahedra with Blöchl's correction."}, "notes": ["The constants are the independent ones, in Voigt's notation, with x along a and y in the plane of a and b.", "The first three moduli are a polycrystal's, as Hill's means of Reuss's and Voigt's bounds, and they give the sound speeds and the Debye temperature. The hydrostatic bulk modulus is a single crystal's, in the limit of zero pressure. The minimum conductivity is Cahill's estimate of what vibrations alone would carry in the same solid fully disordered, at high temperature, and isn't the crystal's.", "An elastically stable crystal can still have unstable vibrations.", "The values leave out spin–orbit coupling."], "caution": "Some of these results are doubtful; see the notes after them.", "values": {"bulk_modulus_GPa": 79.5, "shear_modulus_GPa": 15.3, "young_modulus_GPa": 43.3, "poisson_ratio": 0.41, "elastically_stable": true, "elastic_constants_GPa": {"C11": 126, "C12": 52.7, "C13": 61.1, "C33": 114, "C44": 3.1, "C66": 49.1}, "density_g_per_cm3": 9.42, "hydrostatic_bulk_modulus_GPa": 79.5, "bulk_modulus_bounds_GPa": [79.5, 79.5], "shear_modulus_bounds_GPa": [6.9, 23.8], "universal_anisotropy_index": 12, "bulk_over_shear_modulus": 5.18, "young_moduli_along_x_y_z_GPa": [88.7, 88.7, 72.1], "linear_compressibilities_along_x_y_z_per_TPa": [4.11, 4.11, 4.37], "longitudinal_sound_speed_km_per_s": 3.26, "transverse_sound_speed_km_per_s": 1.28, "mean_sound_speed_km_per_s": 1.45, "debye_temperature_K": 157, "minimum_lattice_thermal_conductivity_W_per_m_K": 0.43}, "structure": {"origin_choice": 2, "cell": {"a": 4.05, "c": 7.562}, "sites": [["La", "2c", 0.25, 0.25, 0.1633], ["Au", "2c", 0.25, 0.25, 0.587], ["O", "2a", 0.75, 0.25, 0]], "relaxed_in": "r²SCAN", "starting_structure": "a calculated one, made by putting other elements into a structure from the Materials Project or the Crystallography Open Database and relaxing it with the learned potential PET-OMat"}, "ground_state": {"method": "r²SCAN", "program": "dft", "energy_above_hull_meV_per_atom": 0, "magnetic_order": "none"}, "notes_on_the_results": {"notes": ["The crystal is so anisotropic that its polycrystal's shear modulus, and what follows from that, is only a rough guide.", "The remaining notes are on the crystal's structure and ground state.", "In r²SCAN, a gap as narrow as this crystal's is often half the real one, or less."]}, "run_times": {"this_property": ["r²SCAN relaxation in a fixed cell for the elastic constants, 3 runs (6 atoms, 2,601 k-points): from 19 s (4 steps) to 27 s (5 steps) on 16 vCPUs (AMD EPYC), summing to 70 s.", "r²SCAN relaxation in a fixed cell for the elastic constants, 2 runs (6 atoms, 2,601 k-points): 3 s (3 steps) and 4 s (4 steps) on one H100 GPU.", "r²SCAN single point for the elastic constants (6 atoms, 2,601 k-points): 21 s on 4 vCPUs (Intel Xeon 6975P-C).", "Together these used 20 vCPU-minutes and 8 s of an H100."]}}